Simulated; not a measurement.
{"reaction": "NiF2 → NiF + F", "what": "Loss of F from nickel difluoride as a radical, in the gas", "about": "Each species is calculated as one uncharged molecule in vacuum, in its lowest form found, whatever its form in a real solid, liquid or vapour. Molecules are chosen to fill series, and some have never been made.", "series": ["Loss of F from MF2 as a radical, in the gas", "Loss of X from NiX2 as a radical, in the gas"], "method": {"program": "The DFT code, in Gaussian basis sets, with all electrons and scalar relativity (X2C).", "structures": "Shapes, conformers and spins were searched with the learned potential OrbMol-v2. The lowest few of each spin were then relaxed in PBE0-D3(BJ), which also gave the harmonic vibrations. That used x2c-TZVPPall on C and H, and the energies' basis on other atoms.", "energies": "Single points on those structures, each with a search for lower electronic states, in x2c-TZVPPall (quadruple zeta from K on) with added diffuse functions, and with no counterpoise correction. Open shells are unrestricted, and so is a singlet where that lowers it. Each species has the spin that is lowest in ωB97M-V, which is the main method. ωB97M(2) is a double hybrid. Its second-order term can fail badly for a partly filled d shell, above all in the first row.", "CCSD(T)": "On restricted Hartree–Fock orbitals, in x2c-TZVPPall, plus MP2's change on going to x2c-QZVPPall with added diffuse functions. Hf to Hg instead have cc-pwCVTZ-PP and cc-pwCVQZ-PP, with core potentials. The valence is correlated, with any shells just under it, and the rest is frozen. It isn't extrapolated to a complete basis. Where CCSD(T)'s reference wasn't Hartree–Fock's lowest determinant, both runs of MP2 kept that reference, by maximum overlap. ", "thermal_terms": "An ideal gas at 1 bar, of rigid rotors with PBE0-D3(BJ)'s unscaled harmonic vibrations. The entropy of modes under about 100 cm⁻¹ is damped by Grimme's formula. Only one conformer counts, so entropies and free energies of floppy molecules are rough. All the methods share these terms, and the spin–orbit shift.", "charges_and_bond_orders": "Intrinsic charges and spin populations come from the DFT code's own form of intrinsic atomic orbitals, and bond orders are Wiberg–Mayer indices in similar orbitals.", "spin_orbit_coupling": "Only degenerate radicals' first-order lowering is counted, from their PBE0 orbitals, or for a free atom from the DFT code's built-in PBE atom."}, "check_against_measurements": "On 30 measured transition metals' bond enthalpies (nearly all to F, Cl or methyl, and none of them to Zr or Hf), ωB97M-V is off by a mean of 18 kJ/mol (4.8%), and passes the marks that were set beforehand. Its changes between like molecules are 23% off, and 47 of the 49 clear ones have the right sign. The other methods' mean errors are PBE0-D3(BJ) 3.7%, r²SCAN-D4 6.2%, ωB97M(2) 5.3%, CCSD(T) 3.8% on 25. CCSD(T)'s leaves out 1 case with a free Cu atom or opposed spins, withheld by a rule made after this check showed that such values can be far off.", "check_of_the_search": "Of 139 random reactions that were searched again, with 2.5 times the effort and other random starts, 0 of 263 species and 2 of 32 saddles came out over 4 kJ/mol lower. The largest fall in a barrier was 41 kJ/mol (13%). The reaction enthalpies moved by a mean of 0.1 kJ/mol (0.04%). That leaves out 1 whose repeat hadn't ended.", "doubts": ["Some of these results are doubtful; see the notes after them."], "products_less_reactants": {"enthalpy_at_298_K_kJ_per_mol": {"ωB97M-V": 484.5, "PBE0-D3(BJ)": 485.4, "r²SCAN-D4": 515.5, "ωB97M(2)": 470.3, "CCSD(T)": 508.6}, "agreement": "The 5 values agree on its sign. They span 45 kJ/mol, or 9% of ωB97M-V's.", "its_parts_kJ_per_mol": {"ωB97M-V electronic energy": 493.2, "spin–orbit shift": -5.3, "PBE0-D3(BJ) zero-point energy": -6.4, "heating to 298 K": 3.0}, "PBE0-D3(BJ)_entropy_at_298_K_J_per_mol_K": 128, "ωB97M-V_Gibbs_energy_at_1_bar_kJ_per_mol": {"298 K": 446, "500 K": 420, "700 K": 393}, "D3(BJ)_dispersion's_part_of_PBE0's_value_kJ_per_mol": 1.0}, "the_broken_bond_in_PBE0-D3(BJ)": {"ligand": "F", "distances_Å": {"Ni–F": 1.698}, "bond_order": 0.59, "relaxed_force_constant_N_per_m": 442, "ligand's_intrinsic_charge_e": -0.67, "ligand's_Bader_charge_e": -0.66, "electronic_energy_to_part_the_unrelaxed_fragments_kJ_per_mol": 496, "their_relaxation_afterwards_kJ_per_mol": {"the rest": -1, "the ligand": 0}}, "ceilings_on_the_rate": {"method": "A rough ceiling, as no path was searched: the equilibrium constant, times the rate at which the two products would rejoin if every collision of hard spheres 5 Å across did so, and at most kT/h. A barrier to rejoining, a change of spin or the need to line up makes the real rate lower, perhaps by powers of ten. It's the forward rate alone, in the high-pressure limit, so a small molecule at a reactor's pressure can be far slower, and a surface far faster. The rates aren't checked against measurements, and an error of 10 kJ/mol changes one 8-fold at 300 °C. The methods share their entropies, whose error can be tenfold too, and isn't in the spread.", "200 °C": {"log10_of_the_rate_per_s": {"ωB97M-V": -36.8, "PBE0-D3(BJ)": -36.9, "r²SCAN-D4": -40.2, "ωB97M(2)": -35.2, "CCSD(T)": -39.4}, "spread_across_methods_in_powers_of_ten": 5.0, "in_ωB97M-V": {"set_by": "the products' parting", "ΔH_kJ_per_mol": 486, "log10_of_the_prefactor_of_exp(−ΔH/RT)_per_s": 16.8}}, "300 °C": {"log10_of_the_rate_per_s": {"ωB97M-V": -27.4, "PBE0-D3(BJ)": -27.5, "r²SCAN-D4": -30.2, "ωB97M(2)": -26.1, "CCSD(T)": -29.6}, "spread_across_methods_in_powers_of_ten": 4.1, "in_ωB97M-V": {"set_by": "the products' parting", "ΔH_kJ_per_mol": 486, "log10_of_the_prefactor_of_exp(−ΔH/RT)_per_s": 16.9}}, "400 °C": {"log10_of_the_rate_per_s": {"ωB97M-V": -20.9, "PBE0-D3(BJ)": -20.9, "r²SCAN-D4": -23.3, "ωB97M(2)": -19.8, "CCSD(T)": -22.7}, "spread_across_methods_in_powers_of_ten": 3.5, "in_ωB97M-V": {"set_by": "the products' parting", "ΔH_kJ_per_mol": 486, "log10_of_the_prefactor_of_exp(−ΔH/RT)_per_s": 16.8}}}, "species": [{"species": "NiF2", "name": "nickel difluoride", "formula": "F2Ni", "spin": "triplet", "⟨S²⟩_in_ωB97M-V": 2.006, "spins_tried": ["singlet", "triplet"], "electronic_energies_of_other_low_spins_over_this_one_kJ_per_mol": {"broken-symmetry singlet (a mixture of spins, with ⟨S²⟩ = 1.00 in ωB97M-V)": {"ωB97M-V": 67.6, "PBE0-D3(BJ)": 60.7, "r²SCAN-D4": 60.9, "ωB97M(2)": 61.1}}, "starts_relaxed": {"by the learned potential": 14, "by DFT, until clearly higher": 7}, "in_PBE0-D3(BJ)": {"bonds_to_the_centre": [{"ligand": "F", "count": 2, "distances_Å": {"Ni–F": 1.698}, "bond_order": 0.59, "relaxed_force_constant_N_per_m": 442, "ligand's_intrinsic_charge_e": -0.67}], "angles_degrees": {"F–Ni–F": [180]}, "centre's_charge_e": {"intrinsic": 1.33, "Bader": 1.31}, "centre's_intrinsic_spin_population": 1.72, "dipole_moment_D": 0.0, "highest_filled_level_eV": -9.65, "orbital_gap_eV": 5.54, "zero_point_energy_kJ_per_mol": 10.2, "entropy_at_298_K_J_per_mol_K": 263, "strongest_harmonic_infrared_bands_[cm⁻¹,km/mol]": [[135, 58], [821, 186]], "atoms_Å": "Ni 0.000 0.000 0.000; F -1.423 0.366 0.853; F 1.423 -0.366 -0.853"}}, {"species": "NiF", "name": "nickel monofluoride", "formula": "FNi", "spin": "doublet", "⟨S²⟩_in_ωB97M-V": 0.759, "spins_tried": ["doublet", "quartet"], "starts_relaxed": {"by the learned potential": 18, "by DFT, until clearly higher": 2}, "in_PBE0-D3(BJ)": {"bonds_to_the_centre": [{"ligand": "F", "count": 1, "distances_Å": {"Ni–F": 1.731}, "bond_order": 0.58, "relaxed_force_constant_N_per_m": 349, "ligand's_intrinsic_charge_e": -0.7}], "centre's_charge_e": {"intrinsic": 0.7, "Bader": 0.69}, "centre's_intrinsic_spin_population": 0.92, "dipole_moment_D": 4.63, "highest_filled_level_eV": -6.35, "orbital_gap_eV": 3.24, "zero_point_energy_kJ_per_mol": 3.8, "entropy_at_298_K_J_per_mol_K": 233, "strongest_harmonic_infrared_bands_[cm⁻¹,km/mol]": [[642, 88]], "atoms_Å": "Ni 0.000 0.000 0.000; F 0.340 0.693 1.549"}}, {"species": "F", "name": "fluorine atom", "formula": "F", "smiles": "[F]", "spin": "doublet", "⟨S²⟩_in_ωB97M-V": 0.752}], "notes_on_the_results": {"doubts": ["The DFT code warned of NiF2 in CCSD(T) (reference not lowest), so that method's value is less sure.", "CCSD(T) is unsure for NiF, whose T1 diagnostic is 0.068.", "The DFT code warned of NiF in ωB97M-V (unstable start), so that method's value is less sure.", "The DFT code warned of NiF in ωB97M(2) (unstable start), so that method's value is less sure.", "The DFT code warned of NiF in r²SCAN-D4 (unstable start), so that method's value is less sure.", "The DFT code warned of NiF in CCSD(T) (reference not lowest), so that method's value is less sure."]}, "run_times": ["search over shapes, conformers and spins, with the learned potential OrbMol-v2, 2 runs (2 to 3 atoms): 8 to 9 s each on 4 vCPUs (AMD EPYC, Intel Xeon).", "PBE0-D3(BJ) relaxations and vibrations, in the DFT code, 3 runs (1 to 3 atoms): 4 to 608 s each on 4 vCPUs (AMD EPYC).", "single points in four functionals, with PBE0's charges and bond orders, in the DFT code, 4 runs (1 to 3 atoms): 3 to 127 s each on 4 vCPUs (AMD EPYC).", "CCSD(T) in a triple-zeta basis, and MP2 in a quadruple-zeta one, in the DFT code, 5 runs (1 to 3 atoms): 4 to 374 s each on 4 vCPUs (AMD EPYC, Intel Xeon).", "PBE0-D3(BJ) single points of the two unrelaxed fragments, in the DFT code (2 atoms): 15 s on 4 vCPUs (AMD EPYC)."]}